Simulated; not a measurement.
{"formula": "CeMg12", "space_group": "I4/mmm", "property": "electric field gradients and quadrupole couplings", "method": {"name": "r²SCAN", "program": "dft", "known_error": "In our tests on 74 crystals, none a known magnet or with a U, 83 quadrupole couplings lay typically 10% from the measured ones, but small ones can be far off, and in four salts with nearly degenerate d orbitals Fe's Mössbauer splittings were mostly 1.6 to 3 times too large."}, "notes": ["The gradients are for atoms at rest. Vzz is the tensor's principal value of largest size. A coupling is the size of eQVzz/h, for the isotope's tabulated quadrupole moment Q (Stone, IAEA, INDC(NDS)-0833, 2021). A site's number counts its element's sites in the structure's order.", "Spin–orbit coupling is left out, which can move the gradients at and beside Ce. In our tests it moved some heavy elements' by next to nothing, and Bi's in Bi₂Se₃ by over half.", "The gradients are those of the magnetic state, whose order, uneven filling of the orbitals or slight distortion can give a site a gradient or an asymmetry that the structure's symmetry forbids. Where it makes a site's atoms differ, the largest is given. An NQR line leaves out the hyperfine field of that order, which would split it.", "The remaining notes are on the crystal's structure and ground state.", "r²SCAN leaves the 4f electron of trivalent Ce at the Fermi level, which can make an insulator a metal. A partly filled 4f shell has several states in r²SCAN, and a calculation can end in one that is up to 0.1 eV per atom above the lowest.", "r²SCAN can give a metal moments that are too large, or that the real one lacks, and can choose the wrong order."], "caution": "Some of these results are doubtful; see the notes after them.", "structure": {"cell": {"a": 10.303, "c": 5.894}, "sites": [["Ce", "2a", 0, 0, 0], ["Mg", "8f", 0.25, 0.25, 0.25], ["Mg", "8i", 0.3524, 0, 0], ["Mg", "8j", 0.2862, 0.5, 0]], "relaxed_in": "r²SCAN", "starting_structure": "a calculated one from the Materials Project"}, "values": {"sites": {"Ce": {"Vzz_1e21_V_per_m2": null}, "Mg1": {"Vzz_1e21_V_per_m2": 0.59, "asymmetry": 0.41, "Vzz_axis": "at right angles to c", "isotope": "25Mg", "quadrupole_coupling_size_MHz": 2.83, "highest_NQR_line_MHz": 0.824}, "Mg2": {"Vzz_1e21_V_per_m2": 0.49, "asymmetry": 0.34, "Vzz_axis": "along c", "isotope": "25Mg", "quadrupole_coupling_size_MHz": 2.35, "highest_NQR_line_MHz": 0.689}, "Mg3": {"Vzz_1e21_V_per_m2": 0.54, "asymmetry": 0.52, "Vzz_axis": "at right angles to c", "isotope": "25Mg", "quadrupole_coupling_size_MHz": 2.6, "highest_NQR_line_MHz": 0.746}}}, "ground_state": {"method": "r²SCAN", "program": "dft", "energy_above_hull_meV_per_atom": 0, "magnetic_order": "antiferromagnetic", "kind_of_order_is_decided_in_this_method": false}, "notes_on_the_results": {"notes": ["In 10²¹ V/m², Vzz comes out as +0.68 (asymmetry 0.03) at Ce. That isn't given as a value, since the f shell may be partly filled, and this calculation can't be relied on for which of its orbitals are filled.", "At Mg1, a coarser mesh of k-points changes the gradient by 7%.", "At Mg2, a coarser mesh of k-points changes the gradient by 7%.", "The remaining notes are on the crystal's structure and ground state.", "The magnetic order is undecided, since the lowest states are too close to rank with confidence."]}, "run_times": {"this_property": ["r²SCAN single point with electric field gradients, 3 runs (26 atoms, spin-polarised): from 2.5 min (80 k-points) to 3.4 min (180 k-points) on 16 vCPUs (AMD EPYC), summing to 9.2 min.", "r²SCAN single point with electric field gradients, with its SCF unconverged (26 atoms, 180 k-points, spin-polarised): 6.0 min on 16 vCPUs (AMD EPYC).", "Together these used 4.1 vCPU-hours."]}}